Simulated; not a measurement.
{"formula": "K3GdSb2O6", "space_group": "P-3m1", "property": "relaxed structure and formation energy", "method": {"name": "r²SCAN", "program": "dft", "known_error": "On oxides and halides in our tests, it missed measured formation enthalpies by 0.07 eV per atom and volumes by 1% on average. Its competing phases and elements may have used any of our builds. Put on one zero, their energies agreed within 0.13 meV per atom in nine of ten, but about one magnetic run in fifty ended in another state."}, "notes": ["A learned potential took the relaxation's first steps, and DFT finished it. No distortion of lower symmetry was looked for, except any that an order of spins or orbitals brings, so the crystal may be unstable against one.", "The values with spin–orbit coupling rest on a further run, with no atom moved and the spins started along c. All the others leave it out.", "The hull is built from a list of measured and predicted phases of these elements, in the same method. Most of those were relaxed by a learned potential and then loosely by DFT, which in a few left the potential's cell as it was.", "A label such as K1 counts that element's sites, in the structure's order.", "Our list of phases has no other structure of this formula, so none was compared.", "The gap in r²SCAN is typically 20 to 30% too narrow, by our tests.", "r²SCAN can choose the wrong magnetic order, or give one to a crystal that really has none."], "caution": "Some of these results are doubtful; see the notes after them.", "values": {"formation_energy_eV_per_atom": -2.149, "energy_above_hull_meV_per_atom": 0, "cohesive_energy_eV_per_atom": 4.54, "band_gap_eV": 3.08, "gap_is_direct": false, "least_direct_gap_eV": 3.5, "density_g_per_cm3": 4.46, "volume_Å3_per_atom": 19.03, "magnetic_order": "ferromagnetic", "kind_of_order_is_decided_in_this_method": false, "net_moment_μB_per_formula_unit": 7.0, "formation_energy_with_spin_orbit_eV_per_atom": -2.144, "band_gap_with_spin_orbit_eV": 3.07, "dimensions_of_bonding": 3, "is_polar": false, "nearest_neighbours_Å": {"Sb–O": 1.93, "Gd–O": 2.29, "K–O": 2.85}, "neighbours": {"K1": "6 O at 2.85 Å", "K2": "9 O (3 at 2.93 and 6 at 3.07 Å)", "Gd": "6 O at 2.29 Å [GdO₆ octahedron]", "Sb": "3 O at 1.93 Å [SbO₃ trigonal pyramid]", "O": "1 Sb at 1.93 Å, 1 Gd at 2.29 Å and 4 K (1 at 2.85, 1 at 2.93 and 2 at 3.07 Å)"}, "shortest_distances_of_other_pairs_Å": {"K–Sb": 3.35, "K–Gd": 3.56}, "lowest_mixture_of_other_formulas": [{"formula": "K4Sb2O5", "space_group": "Pnma", "share_of_atoms": 0.672, "formation_energy_eV_per_atom": -1.679, "structure_is_from": "the Materials Project"}, {"formula": "Gd3SbO7", "space_group": "Cmcm", "share_of_atoms": 0.306, "formation_energy_eV_per_atom": -3.157, "structure_is_from": "the Materials Project"}, {"formula": "KSb2", "space_group": "C2/m", "share_of_atoms": 0.017, "formation_energy_eV_per_atom": -0.403, "structure_is_from": "the Materials Project"}, {"formula": "Sb", "share_of_atoms": 0.006}], "energy_above_that_mixture_meV_per_atom": -49}, "structure": {"cell": {"a": 6.089, "c": 7.113}, "sites": [["K", "1a", 0, 0, 0], ["K", "2d", "1/3", "2/3", 0.3563], ["Gd", "1b", 0, 0, 0.5], ["Sb", "2d", "1/3", "2/3", 0.8266], ["O", "6i", 0.1738, 0.8262, 0.6929]], "relaxed_in": "r²SCAN", "before_relaxation": {"source": "a guess, made by putting other elements into another crystal's structure, and relaxing or resizing it with learned potentials", "space_group": "P-3m1", "cell": {"a": 6.082, "c": 7.14}, "sites": [["K", "1a", 0, 0, 0], ["K", "2d", "1/3", "2/3", 0.3565], ["Gd", "1b", 0, 0, 0.5], ["Sb", "2d", "1/3", "2/3", 0.8258], ["O", "6i", 0.1736, 0.8264, 0.6924]]}}, "notes_on_the_results": {"notes": ["Another state ties with parallel spins, which are shown by convention.", "The lowest orders that were compared lie within 1 meV per magnetic atom of each other, so in this method the crystal would order only below about 10 K, if at all, unless other pairs of spins couple more strongly.", "Through its 6 O, Gd shares corners with 6 Sb. Through its 3 O, Sb shares corners with 3 Gd. That count leaves out K.", "The formation energy is relative to bcc K, ferromagnetic hcp Gd, rhombohedral Sb and O₂ molecules.", "The relaxed crystal is itself among the listed phases, one built by analogy with a form of K₃NdSb₂O₆.", "The magnetic order is undecided, since the lowest states are too close to rank with confidence.", "The gap depends on the order: in r²SCAN and on the same k-points, another state, with opposed spins and no net moment, has a gap that is 0.10 eV wider.", "The band gap is indirect, from Γ to K. Both edges of the gap belong to the majority spin. The least direct gap within one spin lies at Γ."]}, "run_times": {"relaxation_and_ground_state": ["The learned potential PET-OMat, first guess at the structure, which DFT may not use (12 atoms): 8 s on 4 vCPUs (Intel Xeon).", "r²SCAN single point, 4 runs (spin-polarised): from 14 s (12 atoms, 4×4×4 k-mesh, light settings) to 38 s (12 atoms, 180 k-points) on 4 vCPUs (Intel Xeon), summing to 94 s.", "r²SCAN single point, 3 runs (24 atoms, spin-polarised): from 13 s (32 k-points, light settings) to 43 s (90 k-points) on 16 vCPUs (Intel Xeon), summing to 74 s.", "r²SCAN relaxation (12 atoms, 4×4×4 k-mesh, spin-polarised, 6 steps): 7 s on 16 vCPUs (AMD EPYC).", "r²SCAN single point with band energies (12 atoms, 180 k-points, bands at 39 k-points, spin-polarised): 24 s on 16 vCPUs (Intel Xeon).", "r²SCAN single point with band energies, 2 runs (12 atoms, spin-polarised): 28 s (36 k-points, bands at 11 k-points) and 47 s (180 k-points, bands at 7 k-points) on 4 vCPUs (Intel Xeon).", "r²SCAN+SOC single point with band energies (12 atoms, 36 k-points, bands at 11 k-points): 11 s on 16 vCPUs (Intel Xeon).", "Together these used 43 vCPU-minutes."]}}